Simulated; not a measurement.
{"property": "capture of carriers at a defect's level", "host": "wurtzite GaN", "formula": "GaN", "space_group": "P6_3mc", "defect": "As on a site of N next to an interstitial Ga", "symbol": "As_N–Ga_i", "level": "(+3/+2)", "method": "Every value is calculated by DFT, and not measured, in our plane-wave PAW DFT code. Each is under its method's name: the screened hybrid HSE06; DD-r²SCAN, which is r²SCAN with a share of 1/ε∞ = 0.184 of unscreened exact exchange; the middle-range hybrid HISS; or plain r²SCAN, whose gap is too narrow. The cell has 156 sites, on r²SCAN's lattice, with one mean-value k-point and smooth cutoffs centred on 480 eV (HSE06 and HISS) and 510 eV (DD-r²SCAN and r²SCAN). Each charge's start came from a search of many sites, shapes and spins in r²SCAN and HSE06, on an earlier build. HSE06 relaxed those starts. To find two states that a downhill path joins, one charge's structure is then given the other charge and relaxed. Each method relaxed both states at those spins, and followed each along the line through the minima, with closed shells kept unpolarised. Lower electronic states were searched for at both minima's structures, and not at the other points. The points take a looser SCF tolerance than the default, which moved a test's energy by under 0.2 meV. Where the carrier leaves its orbital on the defect, the difference of the two curves is extended as a straight line. Levels have Kumagai and Oba's correction (Phys. Rev. B 89, 195205), and count from that method's own band edges. The ions beyond the cell are added, as a second vibration that a point charge displaces, to the relaxation energies, Huang–Rhys factors, light, barriers and cross-sections. Cross-sections follow Alkauskas, Yan and Van de Walle (Phys. Rev. B 90, 075202), on each method's anharmonic curves. All take HSE06's electron–phonon coupling with the bands within 26 meV of the edge, uncorrected for the cell's charge, and a point charge's Sommerfeld factor at HSE06's harmonic mean mass. That analysis is by our own code. There is no spin–orbit coupling, dispersion term, vibrational entropy or narrowing of the gap by vibrations.", "lab_check": {"result": "This kind missed most of the marks that were set before it was compared with measurements. Only its levels passed. The figures are HSE06's, mostly for Si, Ge and GaN, and no gate oxide or silicon nitride was checked.", "levels": "Passed in HSE06 and DD-r²SCAN, and missed in the other two. 55 of 57 were found, and missed by 0.13 eV on average (10% of the gap), and by up to 0.67. DD-r²SCAN's missed by 0.13, HISS's by 0.18 and r²SCAN's by 0.28. Differences within a host missed by 0.14 eV, which is 90% of their mean size, though those over 0.2 eV had the right sign in 93% of pairs. The only three in oxides (Ga₂O₃ and ZnO) were all about 0.4 eV too shallow (34 to 71% of their depth). HSE06's gaps of GaN and AlN are 8% too narrow, and the other hybrids' 5 to 16% too wide. Oxides' gaps may be further off.", "relaxation_energies": "Missed. 20 were too large by 0.17 eV on average (53% of the measured mean), as an offset and not a factor, and the other hybrids' were larger still. In GaN about 0.07 eV of that comes from how the measured ones are defined. Changes within a host were good to 28%, and those over 0.1 eV had the right sign in 96% of pairs. Ten phonon energies were 37% too low, largely as they leave out the ions beyond the cell.", "light": "Missed. All 16 energies were too low, by 0.45 eV on average (17%; DD-r²SCAN's missed by 12% and HISS's by 11%) and by up to 1.3 in ZnO, though changes over 0.2 eV within a host all had the right sign. Ten widths in GaN were within 11% on average, but their order was unreliable.", "cross_sections": "Missed badly. 30 of 44 got a value. The 16 that release under three times their relaxation energy were off by a median factor of 10, and by up to 10⁵. The other 14 were off by a median factor of about 6,000, and by up to 10¹⁰ or more, nearly all too low, as were all 7 at attractive centres.", "barriers": "Missed. The cross-sections' own had a value for only 11, which missed by 0.02 eV on average, or as much as their size. Of the 16 classical barriers on the curves, 8 were under 0.1 eV, and the rest were 0.12 to 2.3 eV. So a high barrier or a small cross-section here doesn't show that the real capture is slow."}, "known_error": "A random sample, of 69 levels of 25 defects, was repeated in HSE06 in a cell about twice as large, at one k-point. In gaps over 2 eV the levels moved by 0.3% of the gap on average, the relaxation energies by 1.5% of their mean and the barriers by 5% of theirs. In narrower gaps those were 1.3%, 7% and 27%, the last mostly in a few cases. Cross-sections typically moved under twofold, but at worst by over 10⁵ (in Ge). By the later, fuller set of those repeats, about one in nine distances between the minima, and one in seven Huang–Rhys factors, moved by 10% or more. Searching 26 crossings in all coordinates changed their barriers by about 20% of their mean, and lowered 5 by over 0.1 eV. In a small cell, VASP's HSE06 repeated 172 sums of the two relaxation energies to 0.3% of their mean in the wider gaps, and to 0.5% in the narrower. In one more it ended in another electronic state, and was 55% higher. A barrier that rests on an extended curve is rough. Searching 61 defects again, with three times the random moves, found a lower state at 7 of their 183 stable charges (4%).", "definitions": "Q is the mass-weighted distance along the straight line from the higher charge's minimum (x = 0) to the lower's (x = 1). A charge's relaxation energy is its energy at the other's structure above its own minimum. Its phonon energy is from the cell's curvature along Q about that minimum, and its Huang–Rhys factor counts the phonons in its relaxation. A barrier on the curves is the least classical energy at which the two states meet, with the carrier at its band's edge. Tunnelling or a crossing off the line can make a real activation energy far lower, and a repulsive centre's field adds to it. Marcus's is (released − λ)²/4λ, for the mean relaxation energy λ, where the two are within twofold. A capture is inverted if it releases more than the final charge's relaxation energy. Light's energies are vertical ones, between the level and that band's edge. They're given where they lie in the gap and both charges keep the carrier on the defect, and don't show that it glows. A width is at half height, for a Gaussian. It takes one vibration along the line for all those in the cell, and so is narrower than they would give wherever soft and stiff ones both take part. A cross-section is for direct capture by many phonons alone, into one final structure, and is the coefficient over √(3kT/m), with the density-of-states mass. It leaves out capture through excited or hydrogen-like states, other vibrations, Auger capture and light, so a real one can be far larger. The carrier is taken to be in its band, though many oxides trap holes by themselves. A host's atom between the sites, with an empty site beside it, has sometimes just swung aside by about 1 Å, with its bonds whole. A small v is a vacancy.", "notes_with_values_in_HSE06_unless_they_name_another_method": ["Some of these results are doubtful; see the notes after them."], "band_gap_eV": {"HSE06": 3.21, "DD-r²SCAN": 3.69, "HISS": 4.06, "r²SCAN": 2.36}, "level_above_valence_band_eV": {"HSE06": 1.97, "DD-r²SCAN": 2.14, "HISS": 2.35, "r²SCAN": 1.32}, "distance_between_the_minima_u½Å": {"HSE06": 8.14, "DD-r²SCAN": 8.52, "HISS": 8.74, "r²SCAN": 8.39}, "longest_move_of_an_atom_Å": {"HSE06": 0.59, "DD-r²SCAN": 0.62, "HISS": 0.65, "r²SCAN": 0.6}, "part_of_each_relaxation_energy_from_ions_beyond_the_cell_eV": 0.14, "states": [{"charge": 3, "net_spin_μB": 0, "structure_in_HSE06": "One Ga lies between the sites, with 4 N at 1.83 to 2.03 Å and 4 Ga at 2.39 to 2.67 Å. One Ga lies between the sites, with 3 N at 1.85 to 2.13 Å, 5 Ga at 2.39 to 2.69 Å and 1 As at 2.41 Å. One As lies on a 4-fold site of N, with 5 Ga at 2.29 to 2.41 Å. A 4-fold site of Ga is empty, 1.13 Å from the Ga, 1.43 Å from the Ga and 3.70 Å from the As.", "relaxation_energy_eV": {"HSE06": 0.98, "DD-r²SCAN": 1.04, "HISS": 1.14, "r²SCAN": 0.86}, "phonon_energy_meV": {"HSE06": 20, "DD-r²SCAN": 20, "HISS": 21, "r²SCAN": 19}, "Huang_Rhys_factor": {"HSE06": 44.0, "DD-r²SCAN": 46.0, "HISS": 48.0, "r²SCAN": 40.0}}, {"charge": 2, "net_spin_μB": 1, "structure_in_HSE06": "One Ga lies between the sites, with 2 N at 1.88 to 2.03 Å, 1 As at 2.32 Å and 5 Ga at 2.39 to 2.71 Å. One As lies on a 4-fold site of N, with 5 Ga at 2.29 to 2.37 Å. Those two atoms are 2.32 Å apart. Of the host's other atoms, these have drawn apart: Ga–N from 1.95 to 2.88 Å.", "relaxation_energy_eV": {"HSE06": 0.82, "DD-r²SCAN": 0.89, "HISS": 0.96, "r²SCAN": 0.78}, "phonon_energy_meV": {"HSE06": 16, "DD-r²SCAN": 17, "HISS": 18, "r²SCAN": 16}, "Huang_Rhys_factor": {"HSE06": 44.0, "DD-r²SCAN": 46.0, "HISS": 48.0, "r²SCAN": 42.0}}], "electron_capture": {"reaction": "As_N–Ga_i(+3) + e⁻ → As_N–Ga_i(+2)", "centre": "attractive", "energy_released_eV": {"HSE06": 1.25, "DD-r²SCAN": 1.55, "HISS": 1.7, "r²SCAN": 1.05}, "barrier_rests_on_an_extended_curve_in": "HSE06, DD-r²SCAN and r²SCAN", "barrier_on_the_curves_eV": {"r²SCAN": 0.07}, "Marcus's_barrier_eV": {"HSE06": 0.03, "DD-r²SCAN": 0.09, "HISS": 0.1, "r²SCAN": 0.02}, "emitted_light_eV": {"HSE06": 0.43, "DD-r²SCAN": 0.66, "HISS": 0.74, "r²SCAN": 0.27}, "its_width_at_0_K_eV": {"HSE06": 0.3, "DD-r²SCAN": 0.3, "HISS": 0.3}, "absorbed_light_that_frees_the_carrier_eV": {"HSE06": 2.23, "DD-r²SCAN": 2.59, "HISS": 2.85, "r²SCAN": 1.91}, "doubts_on_the_cross_section": "With the coupling at As_N–Ga_i(+3) instead, HSE06 gives 3.6e-15 cm². A value over 2.1e-13 cm² passes what s-wave scattering allows at 300 K, so it only shows that the capture is very fast.", "direct_multiphonon_cross_section_at_300_K_cm²": {"HSE06": 8.9e-14, "DD-r²SCAN": 2.9e-15, "HISS": 8.5e-16, "r²SCAN": 6.1e-13}, "its_range_among_the_hybrids_in_decades": 2.0, "in_HSE06": {"coupling_eV_per_u½Å": 0.035, "coupling_taken_at": "As_N–Ga_i(+2)", "Sommerfeld_factor_at_300_K": 22.0, "coefficient_at_300_K_cm³_per_s": 2.3e-06, "cross_section_cm²": {"150 K": 1.3e-13, "450 K": 8.6e-14}, "its_activation_energy_near_300_K_eV": -0.01}}, "hole_capture": {"reaction": "As_N–Ga_i(+2) + h⁺ → As_N–Ga_i(+3)", "centre": "repulsive", "energy_released_eV": {"HSE06": 1.97, "DD-r²SCAN": 2.14, "HISS": 2.35, "r²SCAN": 1.32}, "Marcus's_barrier_eV": {"HSE06": 0.32, "DD-r²SCAN": 0.36, "HISS": 0.4, "r²SCAN": 0.08}, "emitted_light_eV": {"HSE06": 0.99, "DD-r²SCAN": 1.1, "HISS": 1.21, "r²SCAN": 0.46}, "its_width_at_0_K_eV": {"HSE06": 0.3, "DD-r²SCAN": 0.3, "HISS": 0.3, "r²SCAN": 0.29}, "absorbed_light_that_frees_the_carrier_eV": {"HSE06": 2.78, "DD-r²SCAN": 3.03, "HISS": 3.32, "r²SCAN": 2.1}, "doubts_on_the_cross_section": "A point charge overstates the repulsion of so heavy or weakly screened a carrier.", "direct_multiphonon_cross_section_at_300_K_cm²": {"HSE06": 3.1e-24, "DD-r²SCAN": "under 1e-24", "HISS": "under 1e-24", "r²SCAN": 3e-20}, "in_HSE06": {"coupling_eV_per_u½Å": 0.0085, "coupling_taken_at": "As_N–Ga_i(+3)", "Sommerfeld_factor_at_300_K": 7.2e-05, "coefficient_at_300_K_cm³_per_s": 3.1e-17, "cross_section_cm²": {"150 K": "under 1e-24", "450 K": 3.6e-23}, "its_activation_energy_near_300_K_eV": 0.15}}, "agreement_between_methods": {"the_level_lies": {"in the gap's upper half": "HSE06, DD-r²SCAN, HISS and r²SCAN"}, "the_lower_barrier_on_the_curves_is": {"the electron's": "HSE06, DD-r²SCAN, HISS and r²SCAN"}, "the_electron's_capture_is": {"inverted": "HSE06, DD-r²SCAN, HISS and r²SCAN"}, "the_hole's_capture_is": {"inverted": "HSE06, DD-r²SCAN, HISS and r²SCAN"}, "range_of_λ_among_the_hybrids_as_percent_of_its_mean": 16}, "atoms_in_HSE06": {"orbital_that_takes_the_carrier": "By Löwdin's projections at x = 0.4 and one k-point, which can make like atoms differ, it has 34% on Ga2 (mostly s), 9% on N2 (mostly p), 5% on As1 (mostly p) and 5% on Ga4 (mostly p), and 6% on the half of the atoms that is furthest from the defect.", "bonds_and_near_distances_that_change_most_Å_from_+3_to_+2": ["N4–Ga2 2.087 → 2.802", "Ga1–N5 2.030 → 2.657", "N6–Ga2 2.612 → 2.034", "N2–Ga2 2.129 → 2.636", "Ga1–Ga7 2.515 → 2.821", "Ga1–Ga8 2.637 → 2.893"], "columns": "atom | place at x = 0, in Å from the defect's middle | move to x = 1, in Å | moments at x = 0 and 1, in μB | Bader charges likewise", "nearest_atoms": ["Ga1 | -1.23 0.21 -1.50 | 0.20 -0.09 0.52 | 0.00 0.07 | 1.63 1.54", "Ga2 | 0.08 -0.39 0.40 | 0.18 -0.35 0.43 | 0.00 0.26 | 1.46 0.99", "As1 | 2.16 0.09 1.50 | 0.10 0.10 0.03 | 0.00 0.05 | -1.07 -1.07", "N1 | -2.79 1.12 -1.19 | 0.14 -0.08 0.08 | 0.00 0.00 | -1.66 -1.67", "N2 | -0.93 -1.66 -0.98 | -0.12 -0.17 -0.20 | 0.00 0.12 | -1.68 -1.64", "N3 | -1.05 0.08 1.78 | -0.03 -0.02 0.11 | 0.00 0.12 | -1.66 -1.67", "N4 | 0.52 0.98 -1.11 | 0.07 0.12 -0.14 | 0.00 0.08 | -1.70 -1.66", "N5 | -1.06 0.10 -3.52 | 0.03 -0.01 -0.12 | 0.00 0.00 | -1.73 -1.71", "Ga4 | 4.05 1.20 2.31 | 0.08 0.03 0.04 | 0.00 0.03 | 1.56 1.55", "Ga6 | 2.33 0.07 -0.85 | -0.11 0.05 0.02 | 0.00 0.03 | 1.53 1.54", "Ga7 | -2.85 1.15 -3.19 | 0.18 -0.11 0.09 | 0.00 0.00 | 1.67 1.69", "N6 | 0.51 -2.70 1.53 | -0.02 0.06 0.00 | 0.00 0.04 | -1.68 -1.69", "Ga8 | -0.98 -1.86 -3.12 | -0.05 0.06 -0.03 | 0.00 0.01 | 1.67 1.69"]}, "curves_in_HSE06": {"columns": "x | Q in u½Å | the cell's energy in eV above its own minimum, of As_N–Ga_i(+3) | of As_N–Ga_i(+2). Brackets mark a point that the curve leaves out, as one charge's electrons are changing their state there or before it, and a dash one that wasn't obtained.", "points": ["-0.63 | -5.10 | 2.664 | –", "-0.50 | -4.08 | 1.450 | –", "-0.36 | -2.94 | 0.624 | (1.611)", "-0.28 | -2.24 | 0.324 | (1.273)", "0.00 | 0.00 | 0.000 | 0.673", "0.20 | 1.63 | 0.087 | 0.480", "0.40 | 3.26 | 0.258 | 0.341", "0.60 | 4.89 | 0.438 | 0.198", "0.80 | 6.51 | 0.617 | 0.064", "1.00 | 8.14 | 0.835 | 0.000", "1.32 | 10.72 | 1.472 | 0.275", "1.45 | 11.81 | 1.949 | 0.630", "1.63 | 13.28 | 2.895 | 1.442", "1.80 | 14.65 | 4.204 | 2.650"]}, "host_crystal": {"primitive_cell_Å": ["3.1839 0.0000 0.0000", "-1.5920 2.7574 0.0000", "0.0000 0.0000 5.1846"], "supercell_matrix": [[3, -1, 1], [-2, -3, 2], [1, -2, -2]], "nearest_image_Å": 12.6, "means_over_directions_in_r²SCAN": {"optical_permittivity": 5.43, "static_permittivity": 9.95, "mean_longitudinal_optical_phonon_meV": 91}, "masses_of_one_band_and_valley_in_HSE06": {"electron": {"density_of_states": 0.2, "harmonic_mean": 0.2}, "hole": {"density_of_states": 1.4, "harmonic_mean": 0.51}}}, "notes_on_the_results": {"notes_with_values_in_HSE06_unless_they_name_another_method": ["This As_N–Ga_i(+3) lies 0.23 eV above the lowest that was found at that charge, and so is metastable. The level between the two charges' lowest states is at 2.20 eV from the valence band's edge.", "As_N–Ga_i(+2) is never the lowest charge (a negative U), by at least 0.19 eV: +3 and +1 are equal at 2.01 eV from the valence band's edge.", "In DD-r²SCAN, HISS and r²SCAN an atom moves by over 0.6 Å, so one straight vibration describes the change only roughly."]}, "run_times": ["HSE06 relaxation and search for lower electronic states in our DFT code, 4 runs (157 atoms): 24 to 27 s each on one H100.", "HSE06 in our DFT code: both charges' relaxations, the points of both curves, and the searches for lower electronic states (157 atoms): 182 s on one H100.", "HSE06 relaxation of the perfect supercell, and band edges in the primitive cell, in our DFT code (156 atoms): 19 s on one H200.", "HSE06 electron–phonon couplings with the band edges in our DFT code (157 atoms): 145 s on one H100.", "DD-r²SCAN in our DFT code: both charges' relaxations, the points of both curves, and the searches for lower electronic states (157 atoms): 220 s on one H100.", "DD-r²SCAN relaxation of the perfect supercell, and band edges in the primitive cell, in our DFT code (156 atoms): 17 s on one H200.", "HISS in our DFT code: both charges' relaxations, the points of both curves, and the searches for lower electronic states (157 atoms): 265 s on one H100.", "HISS relaxation of the perfect supercell, and band edges in the primitive cell, in our DFT code (156 atoms): 28 s on one H200.", "r²SCAN in our DFT code: both charges' relaxations, the points of both curves, and the searches for lower electronic states (157 atoms): 1,299 s on 32 vCPUs (Intel Xeon 6975P-C).", "r²SCAN relaxation of the perfect supercell, and band edges in the primitive cell, in our DFT code (156 atoms): 12 s on one H200."]}